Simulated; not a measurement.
{"formula": "Sr2Pd3AlSn4", "space_group": "P-4m2", "property": "optical response and colour of a metal", "method": {"name": "r²SCAN", "program": "dft", "known_error": "In our tests on 21 metals, its reflectance near 633 nm missed the measured one by 4 percentage points in the median, but by 19 to 28 in copper, TiN and AuAl₂, and in an earlier test by 38 in VN."}, "notes": ["The spectrum is that of independent particles, without local fields or spin–orbit coupling. The free electrons' damping isn't calculated, but taken as 0.1 eV. The transitions between bands are smeared by 0.1 eV, and their lifetimes, which would smooth peaks and dips, are left out.", "A reflectance is a flat surface's at normal incidence, and the colour is that of its mirror reflection in daylight. They and ε are means over polarisations. The film is free-standing and has that mean ε, and the sunlight is AM1.5G. The sphere is far smaller than the wavelength, and a value for a range is a mean over photon energy. The dip is the lowest clear local minimum from 390 to 750 nm, and its place is only rough.", "The lowest plasmon is taken as the first energy at which ε₁ rises through zero with an ε₂ under 2, or under 5 if that zero is sharp. The strongest peak of energy loss can lie far higher. Over 8 eV ε₁ often grazes zero, so the plasmon can be many eV wide, and another zero could have counted. Its energy hasn't been tested against measurement."], "values": {"unscreened_plasma_energy_of_free_electrons_eV": 4.73, "least_unscreened_plasma_energy_over_polarisations_eV": 3.52, "polarisation_of_plasmon_and_onset": "across c", "lowest_plasmon_eV": 12.24, "interband_onset_eV": null, "reflectance_percent": {"450 nm": 45, "550 nm": 45, "633 nm": 53, "650 nm": 53}, "permittivity_at_633_nm": {"ε1": -3.8, "ε2": 12}, "dip_in_reflectance": {"wavelength_nm": 510, "reflectance_percent": 41}, "interband_ε2": {"0.5 eV": 72, "0.75 eV": 43, "1 eV": 27, "1.25 eV": 17, "1.5 eV": 14, "2 eV": 11, "3 eV": 9.2, "5 eV": 6.2}, "plasmonic_quality_−ε1/ε2_at_633_nm": 0.32, "colour_CIELAB": {"L*": 74, "a*": 7, "b*": 3, "C*": 8}, "sunlight_absorbed_by_an_opaque_piece_percent": 40, "daylight_through_a_10_nm_film_percent": 40, "width_of_hyperbolic_range_eV": 0.0, "absorption_of_a_small_sphere_in_water_um2_per_um3": {"400 to 700 nm": 24, "700 to 1350 nm": 7.1}, "mean_interband_ε2_from_800_to_2500_nm": 33}, "structure": {"cell": {"a": 4.519, "c": 11.488}, "sites": [["Sr", "2g", 0, 0.5, 0.2513], ["Pd", "1a", 0, 0, 0], ["Pd", "2g", 0, 0.5, 0.6301], ["Al", "1b", 0.5, 0.5, 0], ["Sn", "1c", 0.5, 0.5, 0.5], ["Sn", "1d", 0, 0, 0.5], ["Sn", "2g", 0, 0.5, 0.8626]], "relaxed_in": "r²SCAN", "starting_structure": "a calculated one from the Alexandria database"}, "ground_state": {"method": "r²SCAN", "program": "dft", "energy_above_hull_meV_per_atom": 89, "magnetic_order": "none"}, "notes_on_the_results": {"notes": ["The free electrons' plasma energy is 4.73 eV (5.2 across c and 3.5 along c). The plasmon is given for light polarised across c, where the crystal conducts best. With the transitions between bands, the lowest plasmon lies at 12.24 eV, where that polarisation's ε₁ rises through zero and ε₂, with the free electrons' part, is 0.74.", "For light polarised across c, the ε₂ of the transitions between bands is already over 1 at 0.3 eV, the lowest energy that is looked at, so no onset is given. A clear window, in which it stays under 1 just above the plasmon, is looked for only where the plasmon lies under 5 eV.", "At 633 nm, depending on the polarisation, it reflects 54% across c and 51% along c, a contrast of 3 points.", "Between 0.5 and 5 eV, a small sphere of it in water absorbs with its most prominent peak at 2.24 eV, where its cross-section for each volume is 25 μm² per μm³ and ε is −1.3 + 6.4i for the polarisation that absorbs most. By 5 eV that cross-section has risen further, to 78. The sphere's plasmon needs ε₁ near −3.5 and a small ε₂.", "From 2.33 eV to 4.11 eV, ε₁ is negative for one polarisation and positive for another, and that is the widest of several such stretches. But to count as hyperbolic it has to be larger in size than ε₂ in both, and no such range is 0.05 eV wide. Within that stretch it comes nearest at 2.76 eV, where ε is −3.2 + 9.9i across c and 4.8 + 8.9i along c."]}, "run_times": {"this_property": ["r²SCAN single point with independent-particle optics (10 atoms, 256 k-points, 128-point k-mesh for the optics, 160 bands, k·p interpolation between the k-points): 2.9 min on 4 vCPUs (Intel Xeon)."]}}